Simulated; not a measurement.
{"material": "KTa₀.₂₅Nb₀.₇₅O₃/SrHf₀.₇₅Sn₀.₂₅O₃ on SrHf₀.₇₅Sn₀.₂₅O₃(001)", "family": "junctions of perovskite oxides", "design": {"substrate": "SrHf0.75Sn0.25O3", "face": "001", "first": "KTa0.25Nb0.75O3", "second": "SrHf0.75Sn0.25O3"}, "junction": "KTa₀.₂₅Nb₀.₇₅O₃/SrHf₀.₇₅Sn₀.₂₅O₃ on SrHf₀.₇₅Sn₀.₂₅O₃(001)", "structure": "perovskite", "substrate": "SrHf₀.₇₅Sn₀.₂₅O₃", "face": "(001)", "method": {"program": "dft", "version": "0.2.0 for most permittivities and relaxations of superlattices", "settings": "PAW at 520 eV. Each layer is relaxed in r²SCAN as a strained bulk crystal. Its band edges are those of a dielectric-dependent hybrid, which is PBE0 with its share of exact exchange set once to the inverse of the layer's electronic permittivity in r²SCAN. r²SCAN adds the shifts from a finer k-mesh and from spin–orbit coupling. The potentials at the atoms of an r²SCAN superlattice line up the two layers, whose middles are held while the interfaces relax, and the barriers are the mean of its two interfaces'."}, "check_against_measurements": {"summary": "The barrier for holes was compared with five measured junctions (Schafranek et al., 2011; Treske et al., 2015; Baniecki et al., 2017; Kim et al., 2019; Hoffmann et al., 2026), which are too few for a verdict. Two of the five are photoemission values that their authors think 0.3 and 0.4 eV too small, and two more junctions were left out since laboratories disagree. Its mean error was 0.58 eV in a value, more than the measured values' mean size of 0.34 eV, and 0.43 eV in a change between two junctions, which beats predicting no change (0.73 eV) only through one of the five. Two barriers calculated as 1.1 eV were measured as 0.16 and 0.30 eV, and one calculated as −0.54 eV as 0.15 eV. HSE06, which hadn't been chosen beforehand, did better on the same five, with 0.37 eV in a value and 0.16 eV in a change. The barrier for electrons did worse than predicting no change, with a mean error of 1.2 eV on six junctions, whose values were derived from valence offsets and gaps, or from tunnelling fits that their authors call underestimates (Kim et al., 2017 and 2019; Cho et al., 2021). Alloys and the gaps are unchecked.", "properties": {"barrier for holes": {"bar": "missed, with too few cases, an error in a change of 0.43 eV, against a bar of 0.35 and 0.73 for predicting no change, and an error in a value of 0.58 eV, against a bar of 0.17", "least_change_taken_as_resolved": "0.75 eV"}}, "failed": {"barrier for electrons": "an error in a change of 0.83 eV, against a bar of 0.13 and 0.27 for predicting no change"}}, "warnings": "An alloy is one small ordered cell, the interfaces are undoped, and the atoms don't vibrate. Whether a layer could be grown, or would relax its strain, separate or take another structure, is untested. Each bulk layer keeps a centre of inversion, so a ferroelectric is calculated unpolarised. The superlattice's free planes can polarise. In five junctions with a titanate, barring their moves in the plane changed the r²SCAN line-up by up to 0.05 eV. Relaxed in the DFT code's r²SCAN, eleven alloys' lattice constants lay from 0.1% below to 0.8% above the interpolated ones, so an alloy's strains can be out by that much. Two B cations in equal amounts are in rock-salt order, whose gap may be far from a random alloy's. The layers share an AO plane at one interface and a BO₂ plane at the other, and the barriers are the mean of the two. Those planes leave no charge even where the cations' valences differ, so any electron gas is left out.", "definitions": "The barrier for electrons is the second layer's conduction edge less the first's, and that for holes is the first's valence edge less the second's. Of the four methods, the last is the result, and the only one that the check against measurements speaks of. The substrate only sets the lattice in the plane. Strain is positive under tension, against a lattice that in an alloy is interpolated linearly between calculated ones.", "barriers_from_the_first_layer_into_the_second_eV": {"r²SCAN": {"electrons": 2.778, "holes": 0.303}, "HSE06": {"electrons": 2.838, "holes": 0.36}, "dielectric-dependent hybrid": {"electrons": 3.013, "holes": 0.782}, "that hybrid with spin–orbit coupling": {"electrons": 3.027, "holes": 0.777}}, "calculated_alignment": "straddling (type I)", "layers": [{"material": "KTa₀.₂₅Nb₀.₇₅O₃", "is_an_ordered_model_of_an_alloy": true, "strains_along_the_cell_vectors_in_the_plane_percent": [2.07, 2.07], "principal_strains_in_the_plane_percent": [2.07, 2.07], "strain_along_the_growth_percent": -0.73, "mean_bonds_A": {"Ta–O": 2.017, "Nb–O": 2.021}, "mean_B_O_B_angles_degrees": {"in the plane": 180.0, "across the plane": 180.0}, "electronic_permittivity_r2scan": 5.62, "share_of_exact_exchange": 0.178, "orbitals_of_the_edges_r2scan": {"valence": {"O 2p": 1.0}, "conduction": {"Ta 5d": 0.018, "Nb 4d": 0.982}}, "gap_eV": {"r²SCAN": 1.865, "HSE06": 2.738, "dielectric-dependent hybrid": 2.882, "that hybrid with spin–orbit coupling": 2.862}, "structure_before_relaxing_A": {"symbols": ["O", "O", "O", "O", "O", "O", "O", "O", "O", "O", "O", "O", "Ta", "Nb", "Nb", "Nb", "K", "K", "K", "K"], "cell": [[5.766, 0.0, 0.0], [0.0, 5.766, 0.0], [0.0, 0.0, 7.891337]], "positions": [[1.29735, 1.58565, -0.197281], [4.18035, 1.29735, 0.197281], [1.58565, 4.46865, -0.197281], [4.46865, 4.18035, 0.197281], [0.288304, 0.0, 1.972834], [2.594696, 2.883, 1.972834], [1.29735, 1.58565, 4.142949], [4.18035, 1.29735, 3.748388], [1.58565, 4.46865, 4.142949], [4.46865, 4.18035, 3.748388], [-0.288304, 0.0, 5.918503], [3.171304, 2.883, 5.918503], [0.0, 0.0, 0.0], [2.883, 2.883, 0.0], [0.0, 0.0, 3.945668], [2.883, 2.883, 3.945668], [2.883, 0.0, 1.972834], [0.0, 2.883, 1.972834], [2.883, 0.0, 5.918503], [0.0, 2.883, 5.918503]]}, "structure_after_relaxing_A": {"symbols": ["O", "O", "O", "O", "O", "O", "O", "O", "O", "O", "O", "O", "Ta", "Nb", "Nb", "Nb", "K", "K", "K", "K"], "cell": [[5.766, 0.0, 0.0], [0.0, 5.766, 0.0], [-1.3e-05, -2.4e-05, 7.930873]], "positions": [[1.438183, 1.438163, 7.930838], [4.327788, 1.43822, 2.8e-05], [1.438199, 4.327756, 7.930844], [4.327804, 4.327813, 3.4e-05], [6.2e-05, 1.3e-05, 1.983654], [2.882936, 2.883009, 1.980361], [1.442313, 1.442305, 3.965472], [4.32364, 1.442346, 3.965406], [1.442348, 4.32363, 3.965466], [4.323675, 4.32367, 3.965401], [5.765925, -3.8e-05, 5.947218], [2.883051, 2.882966, 5.950512], [0.0, 0.0, -0.0], [2.883, 2.883, -0.0], [-6e-06, -1.2e-05, 3.965436], [2.882994, 2.882988, 3.965436], [2.883, 5e-06, 1.986078], [-1.4e-05, 2.88301, 1.98608], [2.882987, -3e-05, 5.944794], [1e-06, 2.882966, 5.944792]]}}, {"material": "SrHf₀.₇₅Sn₀.₂₅O₃", "is_an_ordered_model_of_an_alloy": true, "strains_along_the_cell_vectors_in_the_plane_percent": [0.0, 0.0], "principal_strains_in_the_plane_percent": [0.0, 0.0], "strain_along_the_growth_percent": -0.08, "mean_bonds_A": {"Hf–O": 2.078, "Sn–O": 2.066}, "mean_B_O_B_angles_degrees": {"in the plane": 158.6, "across the plane": 158.1}, "electronic_permittivity_r2scan": 4.01, "share_of_exact_exchange": 0.249, "orbitals_of_the_edges_r2scan": {"valence": {"O 2p": 0.99}, "conduction": {"O 2s": 0.235, "O 2p": 0.12, "Hf 6s": 0.074, "Hf 5d": 0.123, "Sn 5s": 0.271, "Sr 4s": 0.01, "Sr 5s": 0.163}}, "gap_eV": {"r²SCAN": 4.946, "HSE06": 5.937, "dielectric-dependent hybrid": 6.676, "that hybrid with spin–orbit coupling": 6.666}, "structure_before_relaxing_A": {"symbols": ["O", "O", "O", "O", "O", "O", "O", "O", "O", "O", "O", "O", "Hf", "Hf", "Hf", "Sn", "Sr", "Sr", "Sr", "Sr"], "cell": [[5.766, 0.0, 0.0], [0.0, 5.766, 0.0], [0.0, 0.0, 8.154]], "positions": [[1.29735, 1.58565, -0.203859], [4.18035, 1.29735, 0.203859], [1.58565, 4.46865, -0.203859], [4.46865, 4.18035, 0.203859], [0.288287, 0.0, 2.0385], [2.594713, 2.883, 2.0385], [1.29735, 1.58565, 4.280859], [4.18035, 1.29735, 3.873141], [1.58565, 4.46865, 4.280859], [4.46865, 4.18035, 3.873141], [-0.288287, 0.0, 6.1155], [3.171287, 2.883, 6.1155], [0.0, 0.0, 0.0], [2.883, 2.883, 0.0], [0.0, 0.0, 4.077], [2.883, 2.883, 4.077], [2.883, 0.0, 2.0385], [0.0, 2.883, 2.0385], [2.883, 0.0, 6.1155], [0.0, 2.883, 6.1155]]}, "structure_after_relaxing_A": {"symbols": ["O", "O", "O", "O", "O", "O", "O", "O", "O", "O", "O", "O", "Hf", "Hf", "Hf", "Sn", "Sr", "Sr", "Sr", "Sr"], "cell": [[5.766, 0.0, 0.0], [-0.0, 5.766, 0.0], [0.002229, 0.005321, 8.147801]], "positions": [[1.241624, 1.650097, 7.864588], [4.122192, 1.239222, 0.281282], [1.646037, 4.532098, 7.866519], [4.526605, 4.121223, 0.283213], [0.385192, 0.081676, 2.038939], [2.494277, 2.960929, 2.044927], [1.286194, 1.609803, 4.367613], [4.158278, 1.286145, 3.786147], [1.609951, 4.485176, 4.361654], [4.482035, 4.161518, 3.780188], [5.383038, -0.076355, 6.108862], [3.273953, 2.810391, 6.102874], [-0.0, -0.0, 0.0], [2.883, 2.883, 0.0], [0.001115, 0.00266, 4.0739], [2.884115, 2.88566, 4.0739], [2.908001, -0.142176, 2.048768], [-0.032127, 2.745153, 2.045529], [2.860229, 0.147496, 6.099033], [0.034357, 3.026168, 6.102271]]}}], "superlattice": {"thicknesses_A": {"KTa₀.₂₅Nb₀.₇₅O₃": 21.8, "SrHf₀.₇₅Sn₀.₂₅O₃": 26.5}, "atoms_held": [1, 3, 6, 8, 11, 14, 17, 20, 23, 26, 29, 31, 34, 36, 39, 42, 45, 48, 51, 53, 56, 59, 63, 66, 70, 73, 76, 79, 82, 85, 89, 92, 95, 98, 102, 105, 108, 111, 115, 118], "structure_before_relaxing_A": {"symbols": ["O", "O", "O", "O", "O", "O", "O", "O", "O", "O", "O", "O", "O", "O", "O", "O", "O", "O", "O", "O", "O", "O", "O", "O", "O", "O", "O", "O", "O", "O", "O", "O", "O", "Ta", "Ta", "Ta", "Nb", "Nb", "Nb", "Nb", "Nb", "Nb", "Nb", "Nb", "K", "K", "K", "K", "K", "K", "K", "K", "K", "K", "K", "O", "O", "O", "O", "O", "O", "O", "O", "O", "O", "O", "O", "O", "O", "O", "O", "O", "O", "O", "O", "O", "O", "O", "O", "O", "O", "O", "O", "O", "O", "O", "O", "O", "O", "O", "O", "O", "O", "O", "Hf", "Hf", "Hf", "Hf", "Hf", "Hf", "Hf", "Hf", "Hf", "Hf", "Sn", "Sn", "Sn", "Sr", "Sr", "Sr", "Sr", "Sr", "Sr", "Sr", "Sr", "Sr", "Sr", "Sr", "Sr", "Sr"], "cell": [[5.766, 0.0, 0.0], [0.0, 5.766, 0.0], [0.007209, 0.017227, 48.290254]], "positions": [[1.445404, 1.455414, 48.290219], [1.438183, 1.438163, 7.930838], [1.43817, 1.438139, 15.861711], [4.327775, 1.438196, 7.930901], [4.327762, 1.438172, 15.861774], [1.44542, 4.345007, 48.290225], [1.438199, 4.327756, 7.930844], [1.438186, 4.327732, 15.861717], [4.327791, 4.327789, 7.930907], [4.327778, 4.327765, 15.86178], [5.766062, 5.766013, 1.983654], [5.766049, 5.765989, 9.914527], [5.766036, 5.765965, 17.8454], [2.882936, 2.883009, 1.980361], [2.882923, 2.882985, 9.911234], [2.88291, 2.882961, 17.842107], [1.442313, 1.442305, 3.965472], [1.4423, 1.442281, 11.896345], [1.442287, 1.442257, 19.827218], [4.32364, 1.442346, 3.965406], [4.323627, 1.442322, 11.896279], [4.323614, 1.442298, 19.827152], [1.442348, 4.32363, 3.965466], [1.442335, 4.323606, 11.896339], [1.442322, 4.323582, 19.827212], [4.323675, 4.32367, 3.965401], [4.323662, 4.323646, 11.896274], [4.323649, 4.323622, 19.827147], [5.765925, 5.765962, 5.947218], [5.765912, 5.765938, 13.878091], [2.883051, 2.882966, 5.950512], [2.883038, 2.882942, 13.881385], [2.883025, 2.882918, 21.812258], [-0.0, 0.0, 0.0], [5.765987, 5.765976, 7.930873], [5.765974, 5.765952, 15.861746], [2.882987, 2.882976, 7.930873], [2.882974, 2.882952, 15.861746], [5.765994, 5.765988, 3.965436], [5.765981, 5.765964, 11.896309], [5.765968, 5.76594, 19.827182], [2.882994, 2.882988, 3.965436], [2.882981, 2.882964, 11.896309], [2.882968, 2.88294, 19.827182], [2.883, 5.766005, 1.986078], [2.882987, 5.765981, 9.916951], [2.882974, 5.765957, 17.847824], [5.765986, 2.88301, 1.98608], [5.765973, 2.882986, 9.916953], [5.76596, 2.882962, 17.847826], [2.882987, 5.76597, 5.944794], [2.882974, 5.765946, 13.875667], [5.766001, 2.882966, 5.944792], [5.765988, 2.882942, 13.875665], [5.765975, 2.882918, 21.806538], [1.239916, 1.646041, 23.563638], [1.242145, 1.651362, 31.711439], [1.244374, 1.656683, 39.85924], [4.122713, 1.240487, 24.128133], [4.124942, 1.245808, 32.275934], [4.127171, 1.251129, 40.423735], [4.122192, 1.239222, 0.281282], [1.644329, 4.528042, 23.565569], [1.646558, 4.533362, 31.71337], [1.648787, 4.538684, 39.861171], [4.527126, 4.122487, 24.130064], [4.529355, 4.127808, 32.277865], [4.531584, 4.133129, 40.425666], [4.526605, 4.121223, 0.283213], [0.385713, 0.08294, 25.88579], [0.387942, 0.088261, 34.033591], [0.390171, 0.093582, 42.181392], [2.494798, 2.962194, 25.891778], [2.497027, 2.967515, 34.039579], [2.499256, 2.972836, 42.18738], [1.286715, 1.611067, 28.214464], [1.288944, 1.616389, 36.362265], [1.291173, 1.62171, 44.510066], [4.158799, 1.28741, 27.632998], [4.161028, 1.292731, 35.780799], [4.163257, 1.298052, 43.9286], [1.610472, 4.486441, 28.208505], [1.612701, 4.491762, 36.356306], [1.61493, 4.497082, 44.504107], [4.482556, 4.162783, 27.627039], [4.484785, 4.168104, 35.77484], [4.487014, 4.173425, 43.922641], [5.38133, 5.685588, 21.807912], [5.383559, 5.690909, 29.955713], [5.385788, 5.69623, 38.103514], [5.388017, 5.701552, 46.251315], [3.274474, 2.811656, 29.949725], [3.276703, 2.816977, 38.097526], [3.278932, 2.822298, 46.245327], [5.766521, 5.767264, 23.846851], [5.76875, 5.772586, 31.994652], [5.770979, 5.777906, 40.142453], [2.883521, 2.884265, 23.846851], [2.88575, 2.889586, 31.994652], [2.887979, 2.894907, 40.142453], [2.883, 2.883, 0.0], [5.767636, 5.769925, 27.920751], [5.769865, 5.775246, 36.068552], [5.772094, 5.780567, 44.216353], [2.884636, 2.886924, 27.920751], [2.886865, 2.892246, 36.068552], [2.889094, 2.897567, 44.216353], [2.908522, 5.625088, 25.895619], [2.910751, 5.63041, 34.04342], [2.91298, 5.63573, 42.191221], [5.734394, 2.746418, 25.89238], [5.736623, 2.751738, 34.040181], [5.738852, 2.75706, 42.187982], [2.858521, 0.143439, 21.798083], [2.86075, 0.14876, 29.945884], [2.862979, 0.154081, 38.093685], [2.865208, 0.159402, 46.241486], [0.034878, 3.027433, 29.949122], [0.037107, 3.032754, 38.096923], [0.039336, 3.038075, 46.244724]]}, "structure_after_relaxing_A": {"symbols": ["O", "O", "O", "O", "O", "O", "O", "O", "O", "O", "O", "O", "O", "O", "O", "O", "O", "O", "O", "O", "O", "O", "O", "O", "O", "O", "O", "O", "O", "O", "O", "O", "O", "Ta", "Ta", "Ta", "Nb", "Nb", "Nb", "Nb", "Nb", "Nb", "Nb", "Nb", "K", "K", "K", "K", "K", "K", "K", "K", "K", "K", "K", "O", "O", "O", "O", "O", "O", "O", "O", "O", "O", "O", "O", "O", "O", "O", "O", "O", "O", "O", "O", "O", "O", "O", "O", "O", "O", "O", "O", "O", "O", "O", "O", "O", "O", "O", "O", "O", "O", "O", "Hf", "Hf", "Hf", "Hf", "Hf", "Hf", "Hf", "Hf", "Hf", "Hf", "Sn", "Sn", "Sn", "Sr", "Sr", "Sr", "Sr", "Sr", "Sr", "Sr", "Sr", "Sr", "Sr", "Sr", "Sr", "Sr"], "cell": [[5.766, 0.0, 0.0], [0.0, 5.766, 0.0], [0.007209, 0.017227, 48.290254]], "positions": [[1.408818, 1.426905, 48.046223], [1.438183, 1.438163, 7.930838], [1.409507, 1.415648, 15.854417], [4.327775, 1.438196, 7.930901], [4.300206, 1.463868, 15.871546], [1.408822, 4.382239, 48.039198], [1.438199, 4.327756, 7.930844], [1.41022, 4.351301, 15.850658], [4.327791, 4.327789, 7.930907], [4.299961, 4.30379, 15.868183], [5.857409, 5.763524, 1.96122], [5.766049, 5.765989, 9.914527], [5.750428, 5.759258, 17.843332], [2.854352, 2.884977, 2.02974], [2.882923, 2.882985, 9.911234], [2.803145, 2.888693, 17.827469], [1.463062, 1.464472, 3.996971], [1.4423, 1.442281, 11.896345], [1.446242, 1.39263, 19.898935], [4.360234, 1.411596, 3.947874], [4.323627, 1.442322, 11.896279], [4.293946, 1.460371, 19.758491], [1.46317, 4.306318, 3.998267], [1.442335, 4.323606, 11.896339], [1.438941, 4.372973, 19.907587], [4.359633, 4.359903, 3.949472], [4.323662, 4.323646, 11.896274], [4.271299, 4.335971, 19.787631], [5.774133, 5.767362, 5.947953], [5.765912, 5.765938, 13.878091], [2.923062, 2.883704, 5.96459], [2.883038, 2.882942, 13.881385], [2.984264, 2.830622, 21.748154], [-0.037361, 0.021863, -0.004455], [5.765987, 5.765976, 7.930873], [5.925154, 5.766185, 15.857743], [2.882987, 2.882976, 7.930873], [3.046832, 2.884416, 15.863086], [5.587124, 5.768791, 3.97714], [5.765981, 5.765964, 11.896309], [5.931392, 5.772837, 19.826772], [2.681648, 2.885981, 3.962973], [2.882981, 2.882964, 11.896309], [3.070991, 2.893157, 19.819295], [2.829386, 5.777034, 1.995657], [2.882987, 5.765981, 9.916951], [2.963217, 5.770442, 17.810859], [5.69446, 2.894678, 1.997593], [5.765973, 2.882986, 9.916953], [5.864984, 2.885965, 17.833415], [2.837771, 5.766868, 5.971556], [2.882974, 5.765946, 13.875667], [5.710555, 2.884252, 5.969963], [5.765988, 2.882942, 13.875665], [5.825163, 2.913162, 21.831741], [1.303261, 1.598473, 23.742265], [1.242145, 1.651362, 31.711439], [1.241567, 1.658035, 39.86661], [4.158926, 1.253155, 24.021338], [4.124942, 1.245808, 32.275934], [4.121635, 1.243802, 40.419813], [4.364064, 1.417816, -0.005926], [1.711206, 4.569266, 23.628332], [1.646558, 4.533362, 31.71337], [1.652615, 4.54099, 39.866626], [4.510037, 4.159011, 24.089234], [4.529355, 4.127808, 32.277865], [4.538712, 4.125255, 40.42195], [4.349312, 4.371421, -0.015567], [0.34195, 0.034586, 25.887455], [0.387942, 0.088261, 34.033591], [0.369577, 0.088735, 42.181591], [2.53824, 2.97582, 25.903172], [2.497027, 2.967515, 34.039579], [2.520066, 2.972649, 42.182071], [1.289207, 1.614447, 28.192101], [1.288944, 1.616389, 36.362265], [1.240711, 1.661449, 44.458834], [4.160761, 1.284843, 27.631396], [4.161028, 1.292731, 35.780799], [4.129235, 1.260966, 43.977371], [1.618827, 4.490087, 28.212904], [1.612701, 4.491762, 36.356306], [1.649748, 4.534131, 44.460019], [4.499093, 4.150841, 27.653007], [4.484785, 4.168104, 35.77484], [4.513081, 4.142242, 43.985362], [5.547112, 5.769043, 21.731351], [5.385723, 5.697432, 29.958854], [5.385788, 5.69623, 38.103514], [5.518788, 5.758568, 46.274421], [3.274362, 2.803379, 29.954912], [3.276703, 2.816977, 38.097526], [3.171661, 2.842621, 46.227776], [5.817174, 5.74709, 23.857954], [5.76875, 5.772586, 31.994652], [5.767994, 5.776512, 40.138432], [2.877115, 2.87988, 23.875566], [2.88575, 2.889586, 31.994652], [2.891668, 2.894013, 40.137073], [2.873137, 2.90857, -0.023141], [5.766938, 5.767617, 27.92516], [5.769865, 5.775246, 36.068552], [5.785608, 5.772327, 44.211947], [2.894872, 2.891578, 27.928711], [2.886865, 2.892246, 36.068552], [2.872308, 2.888926, 44.206935], [2.913059, 5.650572, 25.857576], [2.910751, 5.63041, 34.04342], [2.907443, 5.632474, 42.195606], [5.748323, 2.756854, 25.871988], [5.736623, 2.751738, 34.040181], [5.743094, 2.752972, 42.197548], [2.972791, 0.069328, 21.844793], [2.862516, 0.149939, 29.942703], [2.862979, 0.154081, 38.093685], [2.88937, 0.093723, 46.274461], [0.037577, 3.025837, 29.941053], [0.037107, 3.032754, 38.096923], [-0.013147, 2.962561, 46.279798]]}}, "run_times": ["r²SCAN relaxation of a strained layer in the DFT code, 4 runs (20 atoms): 66 to 122 s each on 16 vCPUs (Intel Xeon).", "r²SCAN bands and permittivity of a strained layer in the DFT code (20 atoms): 723 s on 16 vCPUs (Intel Xeon).", "r²SCAN, HSE06, dielectric-dependent hybrid and spin–orbit levels of a strained layer in the DFT code, 2 runs (20 atoms): 134 to 358 s each on 16 vCPUs (AMD EPYC, Intel Xeon).", "r²SCAN bands and permittivity of a strained layer in the DFT code (20 atoms): 164 s on 16 vCPUs (Intel Xeon).", "r²SCAN relaxation of the superlattice (120 atoms): 555 s on 16 vCPUs (Intel Xeon)."]}